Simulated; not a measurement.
{"formula": "Sc4Pd3", "space_group": "R-3m", "property": "optical response and colour of a metal", "method": {"name": "r²SCAN", "program": "dft", "known_error": "In our tests on 21 metals, its reflectance near 633 nm missed the measured one by 4 percentage points in the median, but by 19 to 28 in copper, TiN and AuAl₂, and in an earlier test by 38 in VN."}, "notes": ["The spectrum is that of independent particles, without local fields or spin–orbit coupling. The free electrons' damping isn't calculated, but taken as 0.1 eV. The transitions between bands are smeared by 0.1 eV, and their lifetimes, which would smooth peaks and dips, are left out.", "A reflectance is a flat surface's at normal incidence, and the colour is that of its mirror reflection in daylight. They and ε are means over polarisations. The film is free-standing and has that mean ε, and the sunlight is AM1.5G. The sphere is far smaller than the wavelength, and a value for a range is a mean over photon energy. The dip is the lowest clear local minimum from 390 to 750 nm, and its place is only rough.", "The lowest plasmon is taken as the first energy at which ε₁ rises through zero with an ε₂ under 2, or under 5 if that zero is sharp. The strongest peak of energy loss can lie far higher. Over 8 eV ε₁ often grazes zero, so the plasmon can be many eV wide, and another zero could have counted. Its energy hasn't been tested against measurement."], "values": {"unscreened_plasma_energy_of_free_electrons_eV": 3.68, "least_unscreened_plasma_energy_over_polarisations_eV": 3.53, "polarisation_of_plasmon_and_onset": "none, as they are those of the mean ε", "lowest_plasmon_eV": 11.19, "interband_onset_eV": null, "reflectance_percent": {"450 nm": 25, "550 nm": 48, "633 nm": 56, "650 nm": 55}, "permittivity_at_633_nm": {"ε1": -5.0, "ε2": 12}, "dip_in_reflectance": {"wavelength_nm": 460, "reflectance_percent": 25}, "interband_ε2": {"0.5 eV": 67, "0.75 eV": 61, "1 eV": 35, "1.25 eV": 20, "1.5 eV": 13, "2 eV": 11, "3 eV": 7.4, "5 eV": 11}, "plasmonic_quality_−ε1/ε2_at_633_nm": 0.41, "colour_CIELAB": {"L*": 75, "a*": 1, "b*": 25, "C*": 25}, "sunlight_absorbed_by_an_opaque_piece_percent": 44, "daylight_through_a_10_nm_film_percent": 46, "width_of_hyperbolic_range_eV": 0.0, "absorption_of_a_small_sphere_in_water_um2_per_um3": {"400 to 700 nm": 25, "700 to 1350 nm": 7.4}, "mean_interband_ε2_from_800_to_2500_nm": 38}, "structure": {"cell": {"a": 4.615, "c": 22.46}, "sites": [["Sc", "6c", 0, 0, 0.127], ["Sc", "6c", 0, 0, 0.3779], ["Pd", "3a", 0, 0, 0], ["Pd", "6c", 0, 0, 0.2523]], "relaxed_in": "r²SCAN", "starting_structure": "a calculated one from the Alexandria database"}, "ground_state": {"method": "r²SCAN", "program": "dft", "energy_above_hull_meV_per_atom": 63, "magnetic_order": "none"}, "notes_on_the_results": {"notes": ["The free electrons' plasma energy is 3.68 eV (3.7 across c and 3.5 along c). The mean ε₁ first rises through zero at 2.54 eV, but with an ε₂ of 5.5 that is too damped to count as a plasmon. The lowest zero that is sharp, or has little loss, is the plasmon at 11.19 eV.", "Up to 8 eV, the mean ε₂ of the transitions between bands has a local peak of 11 at 4.5 eV. It is already over 1 at 0.3 eV, the lowest energy that is looked at, so no onset is given. A clear window, in which it stays under 1 just above the plasmon, is looked for only where the plasmon lies under 5 eV.", "Between 0.5 and 5 eV, a small sphere of it in water absorbs with its most prominent peak at 2.44 eV, where its cross-section for each volume is 38 μm² per μm³ and ε is −1.3 + 5.4i. The sphere's plasmon needs ε₁ near −3.5 and a small ε₂.", "From 4.94 eV to 5.05 eV, ε₁ is negative for one polarisation and positive for another. But to count as hyperbolic it has to be larger in size than ε₂ in both, and no such range is 0.05 eV wide. Within that stretch it comes nearest at 5.01 eV, where ε is −0.64 + 11i across c and 0.61 + 12i along c."]}, "run_times": {"this_property": ["r²SCAN single point with independent-particle optics (7 atoms, 500 k-points, 126 bands, k·p interpolation between the k-points): 77 s on 4 vCPUs (AMD EPYC)."]}}